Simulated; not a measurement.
{"formula": "TiPd2CuAu", "space_group": "P2_1/m", "property": "relaxed structure and formation energy", "method": {"name": "r²SCAN", "program": "dft", "known_error": "On alloys and other crystals with few anions or none in our tests, it missed measured formation enthalpies by 0.05 eV per atom and volumes by 1.5% on average. Its competing phases and elements may have used any of our builds. Put on one zero, their energies agreed within 0.13 meV per atom in nine of ten, but about one magnetic run in fifty ended in another state."}, "notes": ["A learned potential took the relaxation's first steps, and DFT finished it. No distortion of lower symmetry was looked for, except any that an order of spins or orbitals brings, so the crystal may be unstable against one.", "The values with spin–orbit coupling rest on a further run, with no atom moved. All the others leave it out.", "The hull is built from a list of measured and predicted phases of these elements, in the same method. Most of those were relaxed by a learned potential and then loosely by DFT, which in a few left the potential's cell as it was.", "In our tests the cohesive energies of 22 transition metals missed by 0.4 eV per atom on average, and a compound carries its elements' errors in proportion.", "The states at the Fermi level are averaged over about 0.1 eV.", "A label such as Pd1 counts that element's sites, in the structure's order.", "The formation energy is relative to ω-Ti (lower in r²SCAN than its usual form), fcc Pd (ferromagnetic in r²SCAN, unlike the real metal; the moments lower that metal by about 10 meV per Pd atom), fcc Cu and fcc Au.", "Our list of phases has no other structure of this formula, so none was compared."], "structure": {"cell": {"a": 6.198, "b": 3.834, "c": 6.241, "beta": 90.9}, "sites": [["Ti", "2e", 0.2302, 0.25, 0.2517], ["Pd", "2e", 0.046, 0.25, 0.8561], ["Pd", "2e", 0.8482, 0.25, 0.4514], ["Cu", "2e", 0.6517, 0.25, 0.0515], ["Au", "2e", 0.4567, 0.25, 0.6735]], "relaxed_in": "r²SCAN", "before_relaxation": {"source": "a calculated one from the Alexandria database", "space_group": "P2_1/m", "cell": {"a": 6.253, "b": 3.883, "c": 6.309, "beta": 90.95}, "sites": [["Ti", "2e", 0.2292, 0.25, 0.2525], ["Pd", "2e", 0.046, 0.25, 0.8562], ["Pd", "2e", 0.8487, 0.25, 0.4523], ["Cu", "2e", 0.6527, 0.25, 0.0516], ["Au", "2e", 0.457, 0.25, 0.6728]]}}, "values": {"formation_energy_eV_per_atom": -0.42, "energy_above_hull_meV_per_atom": 47, "cohesive_energy_eV_per_atom": 4.46, "band_gap_eV": 0.0, "states_at_fermi_level_per_eV_per_atom": 0.59, "unenhanced_sommerfeld_coefficient_mJ_per_K2_per_mol_of_atoms": 1.4, "density_g_per_cm3": 11.67, "volume_Å3_per_atom": 14.83, "magnetic_order": "none", "formation_energy_with_spin_orbit_eV_per_atom": -0.429, "band_gap_with_spin_orbit_eV": 0.0, "states_at_fermi_level_with_spin_orbit_per_eV_per_atom": 0.59, "dimensions_of_bonding": 3, "is_polar": false, "nearest_neighbours_Å": {"Cu–Au": 2.63, "Ti–Pd": 2.65}, "neighbours": {"Ti": "6 Pd at 2.65 to 2.72 Å, 3 Au (2 at 2.76 and 1 at 2.96 Å) and 3 Cu (2 at 2.80 and 1 at 2.91 Å) [cuboctahedron]", "Pd1": "3 Ti (2 at 2.65 and 1 at 2.70 Å), 5 Pd (2 at 2.69, 1 at 2.79 and 2 at 2.80 Å), 3 Cu (2 at 2.74 and 1 at 2.75 Å) and 1 Au at 2.81 Å [cuboctahedron]", "Pd2": "3 Ti (1 at 2.69 and 2 at 2.72 Å), 5 Pd (2 at 2.75, 1 at 2.79 and 2 at 2.80 Å), 1 Cu at 2.76 Å and 3 Au (2 at 2.79 and 1 at 2.81 Å) [cuboctahedron]", "Cu": "3 Au (1 at 2.63 and 2 at 2.67 Å), 4 Pd (2 at 2.74, 1 at 2.75 and 1 at 2.76 Å), 2 Cu at 2.75 Å and 3 Ti (2 at 2.80 and 1 at 2.91 Å) [cuboctahedron]", "Au": "3 Cu (1 at 2.63 and 2 at 2.67 Å), 3 Ti (2 at 2.76 and 1 at 2.96 Å), 4 Pd (2 at 2.79 and 2 at 2.81 Å) and 2 Au at 2.95 Å [cuboctahedron]"}, "shortest_distances_of_other_pairs_Å": {"Ti–Ti": 3.83}, "lowest_mixture_of_other_formulas": [{"formula": "TiPd3", "space_group": "P6_3/mmc", "share_of_atoms": 0.356, "formation_energy_eV_per_atom": -0.658, "structure_is_from": "the Materials Project"}, {"formula": "TiPdAu", "space_group": "I4mm", "share_of_atoms": 0.333, "formation_energy_eV_per_atom": -0.63, "structure_is_from": "Alexandria"}, {"formula": "Cu3Au", "space_group": "Pm-3m", "share_of_atoms": 0.178, "formation_energy_eV_per_atom": -0.041, "structure_is_from": "the Materials Project"}, {"formula": "PdCu3Au2", "space_group": "P4/nmm", "share_of_atoms": 0.133, "formation_energy_eV_per_atom": -0.115, "structure_is_from": "our own calculations"}], "energy_above_that_mixture_meV_per_atom": 47}, "notes_on_the_results": {"notes": ["No lower state came from starting with parallel or opposed spins."]}, "run_times": {"relaxation_and_ground_state": ["The learned potential PET-MAD, first guess at the structure, which DFT may not use (10 atoms): 14 s on 4 vCPUs (AMD EPYC).", "r²SCAN single point, 4 runs (10 atoms): from 28 s (60 k-points, spin-polarised) to 35 s (224 k-points, light settings) on 4 vCPUs (Intel Xeon), summing to 2.2 min.", "r²SCAN single point, 9 runs: from 7 s (10 atoms, 216 k-points, spin-polarised, light settings) to 27 s (20 atoms, 108 k-points, spin-polarised, light settings) on 16 vCPUs (AMD EPYC), summing to 2.1 min.", "r²SCAN relaxation (10 atoms, 240 k-points, 5 steps): 13 s on 16 vCPUs (AMD EPYC).", "r²SCAN single point with band energies (10 atoms, 300 k-points, bands at 420 k-points): 11 s on 16 vCPUs (AMD EPYC).", "r²SCAN single point with density of states (10 atoms, 128 k-points, 1,024-point k-mesh for the density of states): 7 s on 16 vCPUs (AMD EPYC).", "r²SCAN+SOC single point with density of states (10 atoms, 128 k-points, 1,024-point k-mesh for the density of states): 36 s on 16 vCPUs (AMD EPYC).", "Together these used 61 vCPU-minutes."]}}